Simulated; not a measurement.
{"material": "amorphous Si₅₀Ca₂₃La₂₀Al₇ oxynitride with 37% N", "family": "silicate glasses and oxynitrides", "design": {"base": "Si", "second": "Al", "second_percent": 7, "third": "La", "third_percent": 20, "fourth": "Ca", "fourth_percent": 23, "nitrogen": 37}, "nominal_atomic_percent": {"Al": 2.94, "Ca": 9.66, "La": 8.4, "N": 21.45, "O": 36.53, "Si": 21.01}, "method": "One cell of this glass, which learned potentials quenched from the melt and DFT then relaxed. One cell's values scatter about the glass's. Springs kept the hot anions from pairing. So fast a quench leaves more disorder than a real glass has, and the composition may really crystallise or unmix. VASP then calculated the cells in r²SCAN+rVV10 at one k-point, without spin. A cell counts as relaxed if no force is over 0.15 eV/Å. A learned potential proposes how the ions follow a strain or a field, and directions in which it slides are pinned. That can leave one cell's modulus a fifth too high. The moduli are Voigt's averages, an upper bound. Neighbours are counted within 1.32 times the cation's usual distance to its three nearest anions, and their means are over the cations. The mean bond length averages each kind of bond's median. The formation energy is from the elements' crystals and molecules, whose runs had their own cutoff and k-meshes, with no correction. The electrons' responses are plain r²SCAN's. The spectrum is of independent electrons on a finer mesh, with the empty bands raised by HSE06's shift. Tauc's line is fitted where α is 30,000 to 200,000 per cm, and no gap is given where it ends well below the cells' lowest transitions. The index is at 633 nm, from ε∞ in a finite field, with that spectrum's dispersion.", "check_against_measurements": {"summary": "Against measurements on dense films and bulk glasses of oxides and oxynitrides, this method's mean error, and its root-mean-square error in a change, were: density 1% low and 5% (45 cases); Young's modulus 18% low and 21% (29 cases); index 1% high and 3% (34 cases); dielectric constant κ 3% low and 37% (76 cases); Tauc gap 13% low and 23% (31 cases, and 1 with no value). Over amorphous materials of all sorts, they were 1% high and 2% for 50 bond lengths, and 1% high and 13% for 53 coordination numbers. No formation energy or thermal conductivity was compared.", "properties": {"density": {"bar": "met", "least_change_taken_as_resolved": "12%"}, "Young's modulus": {"bar": "missed, with an error in a change of 21% (23% among films), against a bar of 11% and 64% for predicting no change", "least_change_taken_as_resolved": "26%"}, "refractive index": {"bar": "missed, with an error in a change of 4.1% among films, against a bar of 3.5% and 19% for predicting no change", "least_change_taken_as_resolved": "7%"}, "dielectric constant κ": {"bar": "missed, with an error in a change of 37% (45% among films), against a bar of 15% and 90% for predicting no change", "least_change_taken_as_resolved": "45%"}, "Tauc gap": {"bar": "missed, with an error in a change of 23%, against a bar of 9% and 39% for predicting no change", "least_change_taken_as_resolved": "26%"}, "mean bond length": {"bar": "missed, with an error in a change of 2.7% among films, against a bar of 2% and 22% for predicting no change", "least_change_taken_as_resolved": "4%"}, "mean coordination number": {"bar": "missed, with an error in a change of 13% (15% among films), against a bar of 10% and 69% for predicting no change", "least_change_taken_as_resolved": "17%"}}}, "atoms_in_the_cell": {"Al": 3, "Ca": 10, "La": 8, "N": 21, "O": 37, "Si": 21}, "density_g_per_cm3": 3.764, "youngs_modulus_gpa": 107.719, "mean_coordination": 5.024, "mean_bond_length_angstrom": 2.125, "formation_energy_ev_per_atom": -2.585, "static_dielectric_constant": 12.404, "refractive_index": 1.884, "tauc_gap_ev": 4.475, "bulk_modulus_gpa": 86.888, "shear_modulus_gpa": 41.643, "electronic_dielectric_constant": 3.454, "hse06_gap_between_levels_at_gamma_ev": 4.107, "failures": [], "structure_from_the_learned_potential": {"cubic_cell_side_angstrom": 11.089, "positions_angstrom": {"Al": [[3.594, 11.087, 0.261], [10.562, 5.614, 1.268], [7.325, 1.651, 5.857]], "Ca": [[8.415, 0.679, 8.735], [4.042, 2.249, 8.437], [5.168, 9.103, 2.06], [1.715, 0.571, 6.879], [5.421, 5.519, 10.493], [1.89, 8.654, 1.72], [5.193, 0.64, 4.098], [6.366, 3.685, 2.903], [0.705, 1.64, 10.647], [7.924, 9.581, 3.616]], "La": [[2.846, 5.289, 2.422], [8.498, 3.597, 10.935], [0.252, 4.426, 5.363], [10.161, 8.905, 7.039], [1.648, 1.132, 2.905], [3.583, 8.513, 8.321], [8.931, 8.198, 10.352], [4.486, 5.35, 6.046]], "N": [[10.75, 1.359, 1.54], [1.418, 2.815, 8.726], [1.12, 6.385, 1.155], [10.518, 4.59, 7.861], [5.615, 9.328, 7.446], [9.978, 8.53, 4.404], [1.422, 5.693, 9.476], [4.561, 1.505, 10.9], [7.192, 5.296, 6.896], [3.622, 3.938, 9.968], [10.774, 10.133, 10.895], [1.93, 8.373, 10.335], [9.87, 5.617, 10.626], [10.245, 2.353, 4.162], [8.199, 2.243, 1.962], [7.414, 0.761, 10.901], [0.358, 10.061, 2.57], [6.93, 7.567, 6.165], [0.181, 10.91, 5.261], [4.001, 7.962, 5.843], [6.906, 5.817, 3.89]], "O": [[5.907, 0.68, 6.275], [4.349, 3.782, 4.219], [3.703, 0.046, 7.713], [3.123, 1.403, 4.895], [6.869, 4.037, 9.326], [9.226, 6.569, 2.435], [7.813, 2.577, 7.273], [9.221, 6.133, 5.187], [5.344, 3.491, 7.239], [2.528, 6.1, 4.819], [1.618, 8.726, 4.579], [2.667, 3.646, 6.29], [5.062, 6.548, 8.148], [7.166, 5.367, 1.193], [0.215, 6.05, 3.727], [3.324, 10.627, 1.922], [5.991, 0.636, 8.781], [9.965, 2.247, 9.331], [7.086, 7.954, 2.035], [2.406, 2.545, 0.981], [5.826, 9.507, 4.503], [2.163, 11.004, 10.356], [0.943, 9.923, 8.316], [3.555, 6.535, 0.173], [6.732, 2.198, 4.391], [1.846, 3.421, 3.816], [10.391, 7.259, 8.597], [5.042, 10.131, 10.782], [7.335, 7.118, 9.153], [10.837, 2.027, 6.756], [4.675, 3.927, 1.296], [10.209, 3.974, 1.872], [8.743, 0.549, 5.807], [3.503, 7.698, 3.051], [8.864, 9.619, 8.573], [6.489, 11.065, 2.332], [8.863, 10.555, 1.74]], "Si": [[1.984, 6.739, 10.807], [7.47, 6.421, 2.386], [9.993, 6.922, 3.924], [7.69, 0.692, 1.479], [2.124, 4.183, 9.36], [5.851, 0.482, 10.435], [10.859, 2.984, 8.175], [9.807, 2.471, 2.49], [7.572, 6.123, 5.406], [10.471, 10.757, 1.365], [2.906, 7.68, 4.587], [3.84, 2.967, 0.291], [5.311, 10.932, 7.498], [6.858, 3.818, 7.722], [10.206, 1.17, 5.37], [1.072, 9.779, 9.973], [5.584, 8.655, 5.872], [0.22, 9.581, 4.168], [6.669, 6.776, 7.751], [3.066, 3.026, 4.848], [10.713, 5.741, 9.13]]}}, "structure_relaxed_by_dft": {"cubic_cell_side_angstrom": 11.063, "positions_angstrom": {"Al": [[3.53, 0.006, 0.255], [10.658, 5.602, 1.254], [7.352, 1.597, 5.85]], "Ca": [[8.418, 0.666, 8.838], [4.024, 2.256, 8.429], [5.148, 9.075, 2.169], [1.716, 0.535, 6.885], [5.437, 5.51, 10.432], [1.925, 8.577, 1.706], [5.191, 0.651, 4.141], [6.359, 3.691, 2.922], [0.679, 1.712, 10.692], [7.905, 9.572, 3.658]], "La": [[2.773, 5.146, 2.528], [8.486, 3.673, 10.923], [0.221, 4.411, 5.371], [10.001, 8.972, 6.999], [1.646, 1.058, 2.948], [3.758, 8.422, 8.652], [8.917, 8.165, 10.351], [4.45, 5.332, 6.1]], "N": [[10.747, 1.353, 1.619], [1.394, 2.813, 8.731], [1.307, 6.274, 1.047], [10.468, 4.568, 7.794], [5.624, 9.293, 7.465], [9.974, 8.48, 4.388], [1.433, 5.737, 9.289], [4.523, 1.516, 10.903], [7.227, 5.239, 6.859], [3.58, 3.968, 9.977], [10.6, 10.241, 10.832], [1.689, 8.404, 10.262], [9.941, 5.638, 10.581], [10.183, 2.406, 4.185], [8.18, 2.278, 1.945], [7.356, 0.714, 10.919], [0.353, 9.954, 2.497], [6.981, 7.546, 6.171], [0.226, 10.913, 5.151], [4.022, 7.874, 5.848], [6.927, 5.839, 3.855]], "O": [[5.939, 0.631, 6.262], [4.326, 3.75, 4.231], [3.706, 0.075, 7.721], [3.132, 1.35, 4.919], [6.86, 3.986, 9.293], [9.221, 6.584, 2.369], [7.845, 2.519, 7.263], [9.253, 6.064, 5.12], [5.361, 3.433, 7.204], [2.447, 6.053, 4.883], [1.653, 8.7, 4.517], [2.681, 3.584, 6.353], [5.126, 6.476, 8.131], [7.15, 5.389, 1.152], [0.238, 6.004, 3.557], [3.294, 10.556, 1.908], [5.977, 0.675, 8.766], [9.925, 2.288, 9.352], [7.084, 7.975, 1.994], [2.403, 2.578, 1.058], [5.804, 9.448, 4.51], [2.078, 11.015, 10.356], [0.724, 10.068, 8.288], [3.639, 6.843, 10.701], [6.749, 2.203, 4.404], [1.829, 3.354, 3.883], [10.31, 7.25, 8.462], [4.939, 10.102, 10.667], [7.342, 7.008, 9.183], [10.809, 1.995, 6.746], [4.657, 3.976, 1.314], [10.224, 3.973, 1.837], [8.753, 0.469, 5.746], [3.51, 7.565, 3.054], [8.703, 9.575, 8.592], [6.436, 0.004, 2.372], [8.82, 10.578, 1.831]], "Si": [[1.979, 6.777, 10.622], [7.472, 6.439, 2.349], [10.0, 6.889, 3.856], [7.643, 0.716, 1.517], [2.102, 4.201, 9.307], [5.802, 0.489, 10.41], [10.82, 2.972, 8.158], [9.788, 2.49, 2.5], [7.591, 6.096, 5.38], [10.411, 10.75, 1.377], [2.912, 7.617, 4.607], [3.818, 2.992, 0.317], [5.307, 10.898, 7.498], [6.875, 3.762, 7.684], [10.2, 1.169, 5.335], [0.922, 9.852, 9.922], [5.577, 8.604, 5.902], [0.236, 9.532, 4.119], [6.73, 6.713, 7.735], [3.07, 2.972, 4.905], [10.692, 5.752, 9.025]]}}, "run_times": ["melt and quench on the learned potential PET-MAD-S 1.6 (with VASP's single points, to correct its pressure), 6 runs (98 to 102 atoms): 6,289 to 9,777 s each on 4 vCPUs (AMD EPYC).", "r²SCAN+rVV10 relaxation in VASP, 6 runs (98 to 102 atoms): 465 to 2,640 s each on 16 vCPUs (AMD EPYC).", "r²SCAN response to a field in VASP, 4 runs (98 to 102 atoms): 1,716 to 4,133 s each on 16 vCPUs (AMD EPYC).", "r²SCAN+rVV10 force constants in VASP, 4 runs (98 to 102 atoms): 547 to 2,097 s each on 16 vCPUs (AMD EPYC, Intel Xeon).", "r²SCAN+rVV10 elastic constants in VASP, 6 runs (98 to 102 atoms): 913 to 1,503 s each on 16 vCPUs (AMD EPYC, Intel Xeon).", "HSE06 levels in VASP, 4 runs (98 to 102 atoms): 241 to 409 s each on 16 vCPUs (AMD EPYC).", "r²SCAN optical spectrum in VASP, 4 runs (98 to 102 atoms): 851 to 1,090 s each on 16 vCPUs (AMD EPYC)."]}